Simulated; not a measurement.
{"material": "amorphous SiO₂/largely crystalline HfO₂ with an oxide layer of 50% Sc and 50% W", "family": "dipole layers between amorphous silica and largely crystalline hafnia", "design": {"dopant": "W", "codopant": "Sc", "share": 50}, "added_cations_1e14_per_cm2": {"Sc": 3.63, "W": 3.63}, "method": "Learned potentials made this structure. NEP89 quenched the two films, and PET-MAD relaxed them, and then, with every mass set to 25 u, melted the middle of the stack at 5000 K, held it at 3200 K for 4.5 ps, cooled it to 1400 K in 9 ps and then to 100 K, and relaxed it. r²SCAN at 500 eV (PAW, Γ point, dipole correction) then relaxed it for up to 12 steps, towards 0.12 eV/Å. Atoms tagged 0 stayed where the potentials put them, and those tagged 2 moved as one body. The undoped stacks' and crystalline oxides' values were calculated beforehand in the DFT code, with the same PAW files. A threshold shift is the vacuum step of a blank, which is the same stack with a layer of HfO₂, less this stack's.", "check_against_measurements": "This method missed its check: for six elements, differences between mean shifts were 0.32 V off, where 0.25 was allowed and predicting no change gives 0.44. That supports a large change's direction, and not its size. The other quantities are unchecked. Measured with Sc alone, in other stacks: −0.05 V for a whole film of its oxide, with fixed charge taken out (Adachi et al., ECS Transactions 11(4), 157, 2007). No measured shift was compared for W.", "limits": "There is no silicon channel, gate metal or fixed charge, and the layer was put at the interface by hand. The potentials have no explicit long-range electrostatics. PET-MAD's energies favour large dipoles more than r²SCAN's do, so it probably exaggerates differences between layers. The slab's free faces can set its gap. The melt's height is fixed by an assumed volume for each oxide, which the added thickness mostly repeats.", "note": "This is one small glass. Its step scatters from glass to glass by 0.6 to 1.2 V, depending on the layer, so only the mean of many is a prediction. A state's shares are as the DFT code divides it among the atoms, and another division would give other shares.", "zero_of_the_shifts": "The blank only adds HfO₂ to HfO₂, which should shift nothing, yet its vacuum step lies 0.26 ± 0.05 V from that of the stack with no layer, for an unknown cause. So the zero of these shifts is unsure by about that much, and those from the blank were mostly more negative than the measured ones. This layer's mean shift is negative from the blank and positive from the stack with no layer, so the calculation doesn't show which way it moves a threshold.", "threshold_shift_of_all_cells_V": {"mean": -0.121, "standard_error": 0.074, "cells": 128, "mean_from_the_stack_with_no_layer": 0.144}, "r2SCAN": {"vacuum_step_hafnia_less_silica_eV": -1.555, "slab_gap_eV": 3.109, "highest_filled_state_shares": {"O": 0.95, "Si": 0.0, "Hf": 0.04, "Sc": 0.01, "W": 0.0}, "lowest_empty_state_shares": {"O": 0.39, "Si": 0.0, "Hf": 0.07, "Sc": 0.02, "W": 0.51}, "threshold_shift_V": -0.448, "largest_force_left_eV_per_angstrom": 0.073, "dopants": {"Sc": {"effective_coordination_number": 4.53, "oxygen_bond_angstrom": 2.055, "share_of_its_oxygens_on_Si": 0.42, "share_of_its_oxygens_on_Hf": 0.42}, "W": {"effective_coordination_number": 4.18, "oxygen_bond_angstrom": 1.809, "share_of_its_oxygens_on_Si": 0.06, "share_of_its_oxygens_on_Hf": 0.53}}, "Si_O_Si_bridges": 44, "oxygens_on_one_Si": 8, "O_O_bonds": 0}, "structure_from_the_learned_potentials": {"cell_angstrom": [10.5, 10.5, 31.0], "elements": "O O Si O Si Si Si O O O O Si O O O O O O O Si O Si O Si O Si Si O O Si O Si O O O O O Si O O Si O Si Si O O Si O O O O Si Si O O O Si O Si O O O O O O O O Si O Si Si O Hf O O Hf O Hf O O Hf O Hf O O O O O Hf Hf O O Hf O O O O Hf O O Hf O O O O O O O Hf Hf O O O O Hf O Hf O Hf Hf O O Hf Hf Hf O O Hf O O Hf O Hf O O O O Hf O Hf O O O O O O O O Sc Sc O W O O O O Sc W O O O W W O O O O O O Sc", "tags": "01110001101101101001010101101101101111000100010111111011000110001001110122111111122221211221121121211211112212212122222112221121222221112211212111111111111111111111111111", "positions_angstrom": [[1.367, 3.552, 9.526], [1.796, 5.064, 11.726], [6.759, 5.063, 10.091], [4.818, 4.318, 13.307], [2.68, 0.043, 7.731], [1.785, 3.06, 8.03], [7.221, 2.867, 6.415], [4.786, 9.998, 14.458], [8.872, 8.748, 11.312], [1.906, 1.447, 7.963], [4.789, 1.648, 12.893], [4.087, 8.954, 15.491], [5.672, 4.278, 9.118], [0.568, 8.956, 14.905], [5.306, 6.923, 13.238], [3.459, 10.0, 9.077], [2.735, 2.948, 13.822], [0.466, 3.497, 7.105], [2.461, 7.602, 9.057], [1.237, 2.428, 13.606], [6.526, 1.433, 6.014], [1.421, 7.597, 15.074], [8.234, 2.994, 7.767], [7.545, 9.622, 11.058], [9.153, 5.465, 7.037], [5.341, 7.558, 11.758], [8.14, 1.054, 13.225], [6.089, 9.77, 7.248], [6.911, 1.064, 14.274], [5.308, 1.013, 14.28], [8.081, 5.749, 9.356], [10.476, 8.728, 11.249], [0.977, 2.553, 11.985], [5.876, 3.805, 6.628], [1.147, 0.931, 14.178], [0.402, 7.194, 11.453], [5.987, 6.298, 10.931], [1.861, 3.582, 11.062], [10.291, 7.312, 8.35], [7.688, 7.738, 7.825], [4.943, 3.433, 7.939], [9.195, 0.031, 13.892], [8.811, 6.591, 8.158], [9.366, 3.856, 6.885], [3.839, 0.305, 6.583], [3.912, 8.104, 11.184], [5.399, 0.698, 6.98], [3.426, 3.16, 11.255], [7.667, 0.55, 11.767], [6.329, 8.826, 11.74], [3.018, 7.955, 14.667], [0.652, 5.96, 12.442], [9.368, 3.873, 13.563], [5.242, 8.067, 9.038], [7.169, 4.196, 11.375], [0.196, 3.403, 14.39], [3.756, 8.474, 9.609], [8.5, 3.417, 5.495], [6.584, 8.789, 8.415], [8.137, 4.558, 14.331], [1.09, 6.479, 13.92], [1.533, 9.385, 7.435], [3.312, 3.668, 7.728], [7.314, 9.8, 9.464], [4.822, 2.022, 15.501], [0.505, 9.265, 9.827], [5.182, 1.82, 8.17], [0.248, 10.127, 13.866], [8.787, 2.493, 12.956], [3.988, 3.052, 12.783], [1.046, 8.33, 8.613], [0.648, 9.647, 12.377], [8.441, 9.655, 23.97], [4.943, 0.59, 25.497], [4.931, 1.282, 17.979], [3.131, 10.482, 18.442], [0.502, 7.055, 20.304], [4.084, 5.413, 19.944], [8.764, 0.256, 17.218], [5.44, 1.672, 21.338], [9.89, 2.39, 21.456], [10.188, 5.522, 23.689], [1.436, 4.403, 23.974], [3.191, 0.267, 23.686], [3.189, 5.514, 23.679], [4.552, 9.259, 19.191], [10.191, 0.272, 23.678], [5.007, 4.339, 21.784], [10.222, 5.552, 21.297], [6.69, 6.99, 25.071], [1.438, 0.589, 25.499], [2.138, 8.887, 19.312], [5.676, 7.848, 18.295], [1.436, 3.031, 25.448], [10.031, 0.478, 20.407], [7.349, 0.849, 19.299], [4.935, 3.032, 25.452], [6.875, 7.584, 21.406], [3.188, 2.988, 23.492], [5.164, 9.364, 21.848], [1.45, 3.299, 19.252], [8.438, 5.842, 25.505], [6.932, 8.804, 19.89], [1.363, 2.221, 21.02], [9.753, 8.97, 19.027], [8.03, 1.669, 21.612], [10.189, 8.245, 23.492], [6.689, 8.244, 23.488], [6.744, 0.092, 21.086], [10.19, 6.992, 25.076], [4.94, 5.841, 25.494], [8.736, 7.009, 21.463], [10.191, 2.996, 23.491], [3.196, 0.491, 20.484], [3.19, 6.987, 25.067], [3.19, 8.24, 23.483], [10.191, 1.739, 25.072], [6.691, 0.271, 23.68], [6.691, 1.737, 25.076], [3.446, 2.162, 21.493], [8.286, 9.487, 21.898], [8.441, 0.589, 25.498], [1.44, 9.654, 23.97], [3.19, 1.737, 25.076], [10.123, 8.79, 21.016], [9.048, 4.842, 16.908], [8.439, 8.284, 25.444], [3.219, 8.848, 21.072], [4.939, 8.282, 25.441], [8.442, 3.031, 25.446], [4.939, 4.399, 23.973], [6.691, 5.518, 23.682], [8.44, 4.406, 23.976], [7.318, 2.314, 16.878], [2.009, 5.141, 18.986], [1.291, 4.617, 21.959], [1.442, 8.282, 25.442], [4.941, 9.653, 23.97], [1.116, 0.089, 17.736], [6.722, 3.327, 21.314], [1.442, 5.841, 25.5], [3.32, 6.881, 20.964], [6.685, 2.992, 23.495], [3.407, 3.379, 20.003], [3.99, 6.694, 18.343], [3.348, 9.806, 16.599], [9.837, 5.017, 12.503], [7.236, 3.68, 19.5], [8.594, 3.396, 18.165], [1.845, 7.078, 18.492], [3.47, 4.502, 15.883], [7.893, 5.942, 16.016], [2.565, 2.405, 17.642], [8.562, 4.218, 21.923], [8.705, 7.138, 15.101], [1.388, 9.371, 21.874], [4.406, 6.154, 14.929], [4.045, 3.12, 16.823], [10.07, 3.984, 19.986], [4.971, 4.011, 17.982], [10.249, 2.182, 18.435], [6.683, 0.816, 17.645], [10.019, 0.207, 18.465], [5.912, 6.439, 20.081], [7.268, 6.821, 17.459], [1.378, 7.078, 16.573], [4.991, 7.761, 16.123], [6.204, 5.506, 15.324], [6.396, 9.65, 17.091], [6.571, 5.13, 13.006]]}, "structure_after_r2SCAN": {"cell_angstrom": [10.5, 10.5, 31.0], "elements": "O O Si O Si Si Si O O O O Si O O O O O O O Si O Si O Si O Si Si O O Si O Si O O O O O Si O O Si O Si Si O O Si O O O O Si Si O O O Si O Si O O O O O O O O Si O Si Si O Hf O O Hf O Hf O O Hf O Hf O O O O O Hf Hf O O Hf O O O O Hf O O Hf O O O O O O O Hf Hf O O O O Hf O Hf O Hf Hf O O Hf Hf Hf O O Hf O O Hf O Hf O O O O Hf O Hf O O O O O O O O Sc Sc O W O O O O Sc W O O O W W O O O O O O Sc", "tags": "01110001101101101001010101101101101111000100010111111011000110001001110122111111122221211221121121211211112212212122222112221121222221112211212111111111111111111111111111", "positions_angstrom": [[1.367, 3.552, 9.526], [1.8, 5.066, 11.721], [6.76, 5.063, 10.088], [4.831, 4.302, 13.28], [2.68, 0.043, 7.731], [1.785, 3.06, 8.03], [7.221, 2.867, 6.415], [4.78, 9.997, 14.417], [8.872, 8.734, 11.301], [1.906, 1.447, 7.963], [4.792, 1.635, 12.855], [4.096, 8.97, 15.473], [5.672, 4.278, 9.118], [0.573, 8.957, 14.886], [5.303, 6.92, 13.229], [3.459, 10.0, 9.077], [2.746, 2.934, 13.803], [0.466, 3.497, 7.105], [2.461, 7.602, 9.057], [1.238, 2.44, 13.597], [6.526, 1.433, 6.014], [1.429, 7.6, 15.057], [8.234, 2.994, 7.767], [7.552, 9.621, 11.056], [9.153, 5.465, 7.037], [5.344, 7.561, 11.754], [8.15, 1.056, 13.221], [6.089, 9.77, 7.248], [6.91, 1.066, 14.253], [5.309, 1.011, 14.248], [8.081, 5.749, 9.356], [10.476, 8.735, 11.251], [0.973, 2.557, 11.978], [5.876, 3.805, 6.628], [1.131, 0.949, 14.183], [0.415, 7.208, 11.46], [5.988, 6.302, 10.919], [1.861, 3.583, 11.059], [10.291, 7.312, 8.35], [7.688, 7.738, 7.825], [4.943, 3.433, 7.939], [9.191, 0.031, 13.902], [8.811, 6.591, 8.158], [9.366, 3.856, 6.885], [3.839, 0.305, 6.583], [3.914, 8.11, 11.184], [5.399, 0.698, 6.98], [3.424, 3.157, 11.236], [7.693, 0.549, 11.76], [6.336, 8.825, 11.738], [3.024, 7.968, 14.66], [0.66, 5.966, 12.437], [9.373, 3.884, 13.553], [5.242, 8.067, 9.038], [7.172, 4.201, 11.372], [0.211, 3.434, 14.376], [3.756, 8.474, 9.609], [8.5, 3.417, 5.495], [6.584, 8.789, 8.415], [8.145, 4.567, 14.325], [1.108, 6.475, 13.912], [1.533, 9.385, 7.435], [3.312, 3.668, 7.728], [7.314, 9.8, 9.464], [4.836, 2.007, 15.475], [0.505, 9.265, 9.827], [5.182, 1.82, 8.17], [0.246, 10.139, 13.862], [8.798, 2.496, 12.963], [3.995, 3.042, 12.759], [1.046, 8.33, 8.613], [0.635, 9.678, 12.365], [8.463, 9.621, 23.956], [4.965, 0.557, 25.483], [4.929, 1.31, 17.953], [3.154, 10.507, 18.427], [0.528, 7.061, 20.298], [4.104, 5.431, 19.908], [8.794, 0.285, 17.218], [5.456, 1.664, 21.311], [9.917, 2.39, 21.415], [10.21, 5.489, 23.674], [1.459, 4.37, 23.96], [3.213, 0.233, 23.672], [3.211, 5.48, 23.665], [4.595, 9.292, 19.171], [10.213, 0.238, 23.664], [5.023, 4.317, 21.77], [10.244, 5.562, 21.293], [6.713, 6.956, 25.056], [1.461, 0.555, 25.484], [2.184, 8.899, 19.285], [5.691, 7.875, 18.266], [1.458, 2.997, 25.434], [10.046, 0.435, 20.396], [7.325, 0.868, 19.275], [4.958, 2.999, 25.438], [6.89, 7.592, 21.378], [3.211, 2.955, 23.478], [5.201, 9.333, 21.829], [1.479, 3.323, 19.237], [8.46, 5.809, 25.49], [6.969, 8.806, 19.859], [1.382, 2.216, 20.994], [9.813, 8.95, 18.99], [8.057, 1.658, 21.58], [10.212, 8.212, 23.477], [6.712, 8.21, 23.473], [6.762, 0.091, 21.06], [10.213, 6.959, 25.062], [4.962, 5.807, 25.479], [8.747, 7.004, 21.443], [10.213, 2.962, 23.476], [3.217, 0.498, 20.472], [3.213, 6.954, 25.053], [3.212, 8.206, 23.469], [10.214, 1.705, 25.058], [6.714, 0.238, 23.666], [6.713, 1.703, 25.062], [3.467, 2.178, 21.469], [8.289, 9.47, 21.883], [8.463, 0.555, 25.484], [1.462, 9.62, 23.955], [3.212, 1.704, 25.062], [10.134, 8.791, 20.998], [9.038, 4.829, 16.899], [8.462, 8.251, 25.43], [3.244, 8.857, 21.049], [4.961, 8.248, 25.427], [8.464, 2.997, 25.432], [4.962, 4.366, 23.959], [6.713, 5.485, 23.668], [8.462, 4.372, 23.962], [7.339, 2.34, 16.862], [2.035, 5.159, 18.961], [1.308, 4.597, 21.937], [1.464, 8.249, 25.428], [4.964, 9.62, 23.956], [1.15, 0.119, 17.696], [6.746, 3.312, 21.303], [1.464, 5.808, 25.486], [3.332, 6.887, 20.929], [6.707, 2.958, 23.481], [3.422, 3.395, 19.986], [4.004, 6.719, 18.314], [3.379, 9.823, 16.591], [9.837, 5.031, 12.492], [7.243, 3.708, 19.496], [8.621, 3.397, 18.189], [1.856, 7.097, 18.479], [3.465, 4.51, 15.847], [7.899, 5.942, 16.004], [2.573, 2.44, 17.622], [8.586, 4.202, 21.909], [8.732, 7.118, 15.08], [1.407, 9.345, 21.859], [4.408, 6.17, 14.93], [4.052, 3.133, 16.782], [10.095, 4.019, 19.966], [4.976, 4.021, 17.938], [10.259, 2.167, 18.507], [6.677, 0.848, 17.615], [10.06, 0.189, 18.446], [5.926, 6.45, 20.053], [7.284, 6.845, 17.437], [1.391, 7.076, 16.551], [5.003, 7.782, 16.106], [6.204, 5.515, 15.314], [6.423, 9.69, 17.03], [6.572, 5.143, 12.998]]}, "run_times": ["melt and quench of 2 cells with the learned potential PET-MAD, 64 runs (170 atoms): 4,254 to 5,451 s each on 4 vCPUs (AMD EPYC).", "r²SCAN relaxation, 128 runs (170 atoms): 150 to 1,060 s each on 16 vCPUs (AMD EPYC, Intel Xeon).", "HSE06 single point, 4 runs (170 atoms): 448 to 1,343 s each on 16 vCPUs (AMD EPYC, Intel Xeon)."]}